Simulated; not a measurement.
{"formula": "Zr2Ni2Al", "space_group": "P4/mbm", "property": "optical response and colour of a metal", "method": {"name": "r²SCAN", "program": "dft", "known_error": "In our tests on 21 metals, its reflectance near 633 nm missed the measured one by 4 percentage points in the median, but by 19 to 28 in copper, TiN and AuAl₂, and in an earlier test by 38 in VN."}, "notes": ["The spectrum is that of independent particles, without local fields or spin–orbit coupling. The free electrons' damping isn't calculated, but taken as 0.1 eV. The transitions between bands are smeared by 0.1 eV, and their lifetimes, which would smooth peaks and dips, are left out.", "A reflectance is a flat surface's at normal incidence, and the colour is that of its mirror reflection in daylight. They and ε are means over polarisations. The film is free-standing and has that mean ε, and the sunlight is AM1.5G. The sphere is far smaller than the wavelength, and a value for a range is a mean over photon energy. The dip is the lowest clear local minimum from 390 to 750 nm, and its place is only rough.", "The lowest plasmon is taken as the first energy at which ε₁ rises through zero with an ε₂ under 2, or under 5 if that zero is sharp. The strongest peak of energy loss can lie far higher. Over 8 eV ε₁ often grazes zero, so the plasmon can be many eV wide, and another zero could have counted. Its energy hasn't been tested against measurement."], "values": {"unscreened_plasma_energy_of_free_electrons_eV": 3.67, "least_unscreened_plasma_energy_over_polarisations_eV": 2.7, "polarisation_of_plasmon_and_onset": "along c", "lowest_plasmon_eV": 16.16, "interband_onset_eV": null, "reflectance_percent": {"450 nm": 53, "550 nm": 56, "633 nm": 54, "650 nm": 55}, "permittivity_at_633_nm": {"ε1": 2.7, "ε2": 22}, "dip_in_reflectance": {"wavelength_nm": 480, "reflectance_percent": 52}, "interband_ε2": {"0.5 eV": 67, "0.75 eV": 40, "1 eV": 43, "1.25 eV": 38, "1.5 eV": 26, "2 eV": 22, "3 eV": 20, "5 eV": 9.6}, "colour_CIELAB": {"L*": 79, "a*": 0, "b*": 1, "C*": 1}, "sunlight_absorbed_by_an_opaque_piece_percent": 40, "daylight_through_a_10_nm_film_percent": 20, "width_of_hyperbolic_range_eV": 0.0, "absorption_of_a_small_sphere_in_water_um2_per_um3": {"400 to 700 nm": 13, "700 to 1350 nm": 4.4}, "mean_interband_ε2_from_800_to_2500_nm": 40}, "structure": {"cell": {"a": 7.005, "c": 3.304}, "sites": [["Zr", "4g", 0.1735, 0.6735, 0], ["Ni", "4h", 0.3735, 0.8735, 0.5], ["Al", "2b", 0, 0, 0.5]], "relaxed_in": "r²SCAN", "starting_structure": "a calculated one from the Alexandria database"}, "ground_state": {"method": "r²SCAN", "program": "dft", "energy_above_hull_meV_per_atom": 12, "magnetic_order": "none"}, "notes_on_the_results": {"notes": ["The free electrons' plasma energy is 3.67 eV (2.7 across c and 5.1 along c). The plasmon is given for light polarised along c, where the crystal conducts best. That polarisation's ε₁ first rises through zero at 2.08 eV, but with an ε₂ of 15 that is too damped to count as a plasmon. The lowest zero that is sharp, or has little loss, is the plasmon at 16.16 eV.", "For light polarised along c, the ε₂ of the transitions between bands is already over 1 at 0.3 eV, the lowest energy that is looked at, so no onset is given. A clear window, in which it stays under 1 just above the plasmon, is looked for only where the plasmon lies under 5 eV.", "At 633 nm, by axis, ε is 5.8 + 25i across c and −3.6 + 15i along c.", "The absorption of a small sphere of it in water has no strong, clear peak between 0.5 and 5 eV, but rises to 54 μm² per μm³ by 5 eV. The sphere's plasmon needs ε₁ near −3.5 and a small ε₂.", "From 2.18 eV to 2.94 eV, ε₁ is negative for one polarisation and positive for another, and that is the widest of several such stretches. But to count as hyperbolic it has to be larger in size than ε₂ in both, and no such range is 0.05 eV wide. Within that stretch it comes nearest at 2.36 eV, where ε is −3.3 + 22i across c and 2.8 + 17i along c."]}, "run_times": {"this_property": ["r²SCAN single point with independent-particle optics (10 atoms, 324 k-points, 155 bands, k·p interpolation between the k-points): 1.7 min on 4 vCPUs (AMD EPYC)."]}}